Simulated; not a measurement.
{"formula": "Pb2(HF2)(PF6)F2", "space_group": "P-1", "property": "lattice thermal conductivity", "of": {"temperature_K": 300}, "method": {"name": "harmonic phonons by finite displacements in r²SCAN+rVV10", "program": "Our DFT code for the forces and phonopy 4.13 for the interpolation, with our own scripts for the force constants and sums", "known_error": "In our tests of r²SCAN, 11 of 136 crystals with a measured structure had an imaginary mode, and in 7 crystals whose lowest mode was at 20i to 73i cm⁻¹, VASP's lay within 9 cm⁻¹ of it."}, "notes": ["Wavevectors q are in the reciprocal axes of the conventional cell.", "The vibrations are calculated without spin–orbit coupling, which can shift them with such heavy atoms.", "The remaining notes are on the crystal's structure and ground state.", "Without spin–orbit coupling, the gap in r²SCAN+rVV10 of a halide of Tl or Pb is typically about 10% too narrow.", "With spin–orbit coupling a gap in r²SCAN+rVV10 is usually too narrow, so it needn't be nearer the real one than the gap without."], "structure": {"cell": {"a": 4.527, "b": 4.704, "c": 8.717, "alpha": 86.41, "beta": 76.56, "gamma": 81.91}, "sites": [["Pb", "2i", 0.3289, 0.5304, 0.3093], ["P", "1a", 0, 0, 0], ["H", "1f", 0.5, 0, 0.5], ["F", "2i", 0.073, 0.1007, 0.1599], ["F", "2i", 0.1565, 0.2634, 0.9011], ["F", "2i", 0.2126, 0.5209, 0.5842], ["F", "2i", 0.3253, 0.797, 0.963], ["F", "2i", 0.392, 0.0253, 0.3936]], "relaxed_in": "r²SCAN+rVV10", "starting_structure": "a calculated one from the Materials Project"}, "values": {"conductivity_W_per_m_K": null}, "ground_state": {"method": "r²SCAN+rVV10", "program": "our DFT code", "energy_above_hull_meV_per_atom": 0, "magnetic_order": "none"}, "notes_on_the_results": {"notes": ["No conductivity was calculated, since the Boltzmann equation needs every phonon to be real.", "There are imaginary modes at 3 of the 8 wavevectors that were calculated. The lowest calculated mode is 23i cm⁻¹ at q = (0, 1/2, 0). It has 92% of its kinetic energy on Pb, and moves the atoms mostly along b. H moves furthest. So the crystal would probably distort at 0 K, unless zero-point motion prevents it. Heat can make such a structure stable, which harmonic phonons can't show."]}, "run_times": {"this_property": ["Our DFT code, r²SCAN+rVV10 single point, 49 runs (14 atoms, 64 k-points): 11 to 14 s each on 4 vCPUs (AMD EPYC), summing to 10 min.", "Our DFT code, r²SCAN+rVV10 single point, 158 runs (28 atoms, 32 k-points): 8 to 13 s each on 16 vCPUs (AMD EPYC), summing to 27 min.", "Our DFT code, r²SCAN DFPT permittivity and Born charges with their ground state (14 atoms, 60 k-points, further k-points of its own for the field's response): 15 s on 16 vCPUs (AMD EPYC).", "phonopy, phonon spectrum and thermal properties from given force constants (14 atoms): 18 s on 4 vCPUs (Intel Xeon).", "phonopy, phonon density of states from given force constants (14 atoms): 8 s on 4 vCPUs (Intel Xeon).", "Together these used 8.0 vCPU-hours."]}}